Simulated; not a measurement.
{"formula": "Er2HfS5", "space_group": "Pnma", "property": "point defect", "of": {"defect": "Mg on Er's site"}, "method": {"name": "HSE06 supercell at one k-point, with the atoms held where r²SCAN left them after a search in PBEsol, and corrected for its size", "program": "VASP 6.6.1, with our DFT code for the band gap and the permittivities, and pydefect 0.10.1 for the correction", "known_error": "Only two deep acceptors' levels were checked, which were 0.06 and 0.13 eV deeper than measured; it binds localised holes less deeply than our study in r²SCAN, by up to 2 eV in the widest gaps."}, "notes": ["Charges from +1 to −1 were calculated, in a supercell of 64 atoms whose images lie 10.5 Å apart. There, at one mean-value k-point, away from Γ, VASP relaxed nine defect structures with PBEsol, and then, with r²SCAN, the best at each charge that the defect held. A relaxation stops, often at its first step in the second functional, once it is predicted to gain under 4 meV more in the first or 8 meV in the second, and that gain is counted. One that runs out of steps may have up to 50 meV left. The size correction (after Kumagai and Oba) uses a static permittivity of 16.8 to 19.1 by axis.", "Only the nearest neighbours are listed, so longer bonds may be left out.", "A shallow level's depth isn't the hybrid's own, since the model takes its mass and permittivity from the study in r²SCAN.", "The remaining notes are on the crystal's structure and ground state.", "Er is calculated as trivalent, with its 4f electrons held in the core, so their moment and levels are left out. Its PAW file is pslibrary's, regenerated with an added f projector that was set by agreement with VASP.", "The gap in r²SCAN is typically 20 to 30% too narrow, by our tests.", "The ground state's values with spin–orbit coupling are our DFT code's without it, plus the changes that VASP finds in r²SCAN, since our DFT code can't add it with our PAW files that hold 4f electrons in the core."], "values": {"host_band_gap_eV": 2.08, "stable_charges": [0, -1], "further_charges_may_be_stable": true, "transition_levels": [{"charges": "0/-1", "above_valence_band_eV": 0.02, "below_conduction_band_eV": 2.05, "kind": "shallow acceptor"}]}, "structure": {"cell": {"a": 11.498, "b": 7.657, "c": 7.207}, "sites": [["Er", "8d", 0.1793, 0.003, 0.0191], ["Hf", "4c", 0.4951, 0.25, 0.0757], ["S", "4c", 0.2078, 0.25, 0.3081], ["S", "4c", 0.3193, 0.25, 0.8299], ["S", "4c", 0.497, 0.25, 0.4485], ["S", "8d", 0.0956, 0.036, 0.6598]], "relaxed_in": "r²SCAN", "starting_structure": "a calculated one from the Materials Project"}, "ground_state": {"method": "r²SCAN", "program": "our DFT code", "energy_above_hull_meV_per_atom": 25, "magnetic_order_without_4f_moments": "none"}, "notes_on_the_results": {"notes": ["VASP then ran HSE06 on three of the defect's structures and on the perfect cell, with the atoms held. Those are the states that were stable in r²SCAN or might become so, and the hybrid hasn't tested any other charge. The valence-band top is the perfect cell's highest level, moved by r²SCAN's step from its k-point to the true top, and the gap of 2.1 eV is HSE06's by our DFT code. These values leave out spin–orbit coupling, which narrows the ground state's gap by 0.05 eV. The 4f electrons of Er are held in the core, so any band edge, level or trapping that they would bring is left out.", "As the Fermi level rises through the gap, the defect's charge goes from 0 to −1. (0/−1) is shallow: no deeper state of its hole was found, and a hydrogen-like model with a calculated band mass of 0.57 free-electron masses binds it by roughly 0.024 eV. No positive state was found to be stable in the gap (but no starting structure put a second hole into the first one's distortion).", "Counting from the valence-band top, the study from r²SCAN's energies, in the same gap, has (0/−1) at 0.07 eV. That study's energy at a charge of 0 isn't plain r²SCAN's, whose self-interaction tends to spread a carrier. The trapped hole's energy is taken from its orbital, as calculated in the same structure without that carrier.", "At a charge of −1, it has 7 S at 2.61 to 3.05 Å, where Er had 8 S at 2.77 to 2.96 Å (of which 1 S is now 3.31 Å away), and lies 0.3 Å off the site."]}, "run_times": {"this_property": ["Our DFT code, r²SCAN single point (32 atoms, 18 k-points): 33 s on 4 vCPUs (Intel Xeon).", "Our DFT code, HSE06 single point (32 atoms, 18 k-points): 3.0 min on 32 vCPUs (Intel Xeon).", "Our DFT code, r²SCAN single point with band energies (32 atoms, 32 k-points, bands at 4 k-points): 16 s on 16 vCPUs (AMD EPYC).", "Our DFT code, r²SCAN DFPT Γ-point phonons, permittivity and Born charges with their ground state (32 atoms, 24 k-points, 144-point k-mesh for the field's response in a reduced basis): 31 min on 16 vCPUs (AMD EPYC).", "pydefect, finite-size charge corrections, 13 runs: 2 to 5 s each on 4 vCPUs, summing to 34 s.", "Its runs, timed or not, include those on the perfect crystal, and the semilocal search for the defect's structures."]}}